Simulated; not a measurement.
{"formula": "MnAl", "space_group": "P4/nmm", "property": "Bader charges", "method": {"name": "r²SCAN, with Bader's analysis of the density", "program": "our DFT code", "known_error": "In our tests on over 100 crystals, our DFT code's and VASP's mean charges of an element differed by 0.01 e in the median, and by about 0.3 e at most, in perchlorates, where our DFT code's match a calculation with all the electrons."}, "notes": ["A Bader charge is not an oxidation state: in a salt it's usually smaller, and in an alloy it also counts how the atoms share the space.", "Our own script averages the atoms' charges, and gives any maximum of the density on a bond between two like atoms of a non-metal or metalloid to those atoms.", "Electrons between the atoms, as in an electride, count as an atom's unless the density has a maximum there.", "The remaining notes are on the crystal's structure and ground state.", "r²SCAN can give a metal moments that are too large, or that the real one lacks, and can choose the wrong order.", "r²SCAN's large moments on Mn made several metals' volumes over 5% too large in our tests."], "caution": "The crystal's structure or ground state is in some doubt; see the notes after the results.", "values": {"mean_charges_e": {"Mn": -0.36, "Al": 0.36}, "mean_basin_volumes_Å3": {"Mn": 15.2, "Al": 13.2}}, "structure": {"origin_choice": 2, "cell": {"a": 3.153, "c": 5.702}, "sites": [["Mn", "2c", 0.25, 0.25, 0.1204], ["Al", "2c", 0.25, 0.25, 0.6392]], "relaxed_in": "r²SCAN", "starting_structure": "a calculated one from the Alexandria database"}, "ground_state": {"method": "r²SCAN", "program": "our DFT code", "energy_above_hull_meV_per_atom": 169, "magnetic_order": "antiferromagnetic"}, "notes_on_the_results": {"notes": ["The remaining notes are on the crystal's structure and ground state.", "The crystal lies 169 meV per atom above another structure of this formula, one from the Materials Project in space group P4/mmm.", "In its magnetic order, a distortion strains the crystal by up to 1.3% and shifts atoms by up to 0.05 Å, which is averaged out in the structure that is given."]}, "run_times": {"this_property": ["Our DFT code, r²SCAN single point with Bader charges (8 atoms, 792 k-points, spin-polarised): 28 s on 16 vCPUs (Intel Xeon)."]}}